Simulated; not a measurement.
{"formula": "MgS", "space_group": "R3m", "property": "band gap under pressure", "method": {"name": "r²SCAN, from cells of slightly less and more volume with the shape and atoms relaxed, at 0 K", "program": "dft", "known_error": "In our tests of r²SCAN on nine mostly stiff crystals without moments, the gap's dE/d ln V was on average 1.0 eV from the measured one and its dE/dP 7 meV per GPa, though a soft crystal's error per GPa can be many times that."}, "notes": ["The remaining notes are on the crystal's structure and ground state.", "The gap in r²SCAN is typically 20 to 30% too narrow, by our tests."], "values": {"gap_slope_with_pressure_meV_per_GPa": 86.6, "gap_slope_with_log_volume_eV": -5.18, "least_direct_gap_slope_with_log_volume_eV": -5.18, "hydrostatic_bulk_modulus_GPa": 59.9}, "measured": ["Measured on MgS (Fm-3m): bulk modulus 78.9 GPa."], "structure": {"cell": {"a": 4.019, "c": 29.198}, "sites": [["Mg", "3a", 0, 0, 0], ["Mg", "3a", 0, 0, 0.2217], ["Mg", "3a", 0, 0, 0.4442], ["S", "3a", 0, 0, 0.084], ["S", "3a", 0, 0, 0.306], ["S", "3a", 0, 0, 0.5282]], "relaxed_in": "r²SCAN", "starting_structure": "a calculated one from the Alexandria database"}, "ground_state": {"method": "r²SCAN", "program": "dft", "energy_above_hull_meV_per_atom": 26, "band_gap_eV": 4.15, "magnetic_order": "none"}, "notes_on_the_results": {"notes": ["With 2% less and more volume (steps of 0.02 in ln V), and the shape and atoms relaxed, the pressure changes by +1.25 and −1.15 GPa, which is a bulk modulus of 59.9 GPa. Each 1% of volume changes a by 0.33% and c by 0.35%.", "The r²SCAN gap changes by +104 meV when squeezed and by −103 meV when stretched, so dE/d ln V is −5.18 eV and dE/dP is 86.6 meV per GPa.", "The gap stays direct, so the least direct gap has nearly the same slope.", "The remaining notes are on the crystal's structure and ground state.", "The crystal lies 26 meV per atom above another structure of this formula, a measured one (COD 9008672) in space group Fm-3m."]}, "run_times": {"this_property": ["r²SCAN relaxation in a fixed cell, 5 runs (6 atoms, 392 k-points): from 12 s (1 step) to 26 s (4 steps) on 4 vCPUs (AMD EPYC), summing to 86 s.", "r²SCAN single point with band energies, 3 runs (6 atoms, 100 k-points): from 7 s (bands at 30 k-points) to 8 s (bands at 41 k-points) on 4 vCPUs (AMD EPYC), summing to 23 s.", "Together these used 7.3 vCPU-minutes."]}}